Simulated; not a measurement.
{"formula": "Ta3AlC2", "space_group": "P6_3/mmc", "property": "optical response and colour of a metal", "method": {"name": "r²SCAN", "program": "dft", "known_error": "In our tests on 21 metals, its reflectance near 633 nm missed the measured one by 4 percentage points in the median, but by 19 to 28 in copper, TiN and AuAl₂, and in an earlier test by 38 in VN."}, "notes": ["The spectrum is that of independent particles, without local fields or spin–orbit coupling. The free electrons' damping isn't calculated, but taken as 0.1 eV. The transitions between bands are smeared by 0.1 eV, and their lifetimes, which would smooth peaks and dips, are left out.", "A reflectance is a flat surface's at normal incidence, and the colour is that of its mirror reflection in daylight. They and ε are means over polarisations. The film is free-standing and has that mean ε, and the sunlight is AM1.5G. The sphere is far smaller than the wavelength, and a value for a range is a mean over photon energy.", "The lowest plasmon is taken as the first energy at which ε₁ rises through zero with an ε₂ under 2, or under 5 if that zero is sharp. The strongest peak of energy loss can lie far higher. Over 8 eV ε₁ often grazes zero, so the plasmon can be many eV wide, and another zero could have counted. Its energy hasn't been tested against measurement."], "values": {"unscreened_plasma_energy_of_free_electrons_eV": 1.79, "least_unscreened_plasma_energy_over_polarisations_eV": 1.59, "polarisation_of_plasmon_and_onset": "across c", "lowest_plasmon_eV": 22.52, "interband_onset_eV": null, "reflectance_percent": {"450 nm": 57, "550 nm": 61, "633 nm": 57, "650 nm": 56}, "permittivity_at_633_nm": {"ε1": 21, "ε2": 34}, "interband_ε2": {"0.5 eV": 41, "0.75 eV": 32, "1 eV": 30, "1.25 eV": 24, "1.5 eV": 22, "2 eV": 36, "3 eV": 17, "5 eV": 10}, "colour_CIELAB": {"L*": 82, "a*": -3, "b*": 3, "C*": 5}, "sunlight_absorbed_by_an_opaque_piece_percent": 44, "daylight_through_a_10_nm_film_percent": 12, "width_of_hyperbolic_range_eV": 0.0, "absorption_of_a_small_sphere_in_water_um2_per_um3": {"400 to 700 nm": 10, "700 to 1350 nm": 3.1}, "mean_interband_ε2_from_800_to_2500_nm": 29}, "structure": {"cell": {"a": 3.087, "c": 19.203}, "sites": [["Ta", "2a", 0, 0, 0], ["Ta", "4f", "1/3", "2/3", 0.1342], ["Al", "2b", 0, 0, 0.25], ["C", "4f", "1/3", "2/3", 0.5682]], "relaxed_in": "r²SCAN", "starting_structure": "a measured one from the Crystallography Open Database"}, "ground_state": {"method": "r²SCAN", "program": "dft", "energy_above_hull_meV_per_atom": 0, "magnetic_order": "none"}, "notes_on_the_results": {"notes": ["The free electrons' plasma energy is 1.79 eV (1.9 across c and 1.6 along c). The plasmon is given for light polarised across c, where the crystal conducts best. That polarisation's ε₁ first rises through zero at 0.19 eV, but with an ε₂ of 93 that is too damped to count as a plasmon. The lowest zero that is sharp, or has little loss, is the plasmon at 22.52 eV.", "Up to 8 eV, the mean ε₂ of the transitions between bands has local peaks of 38 at 2.1 eV and 10 at 6.1 eV. For light polarised across c, the ε₂ of the transitions between bands is already over 1 at 0.3 eV, the lowest energy that is looked at, so no onset is given. A clear window, in which it stays under 1 just above the plasmon, is looked for only where the plasmon lies under 5 eV.", "At 633 nm, depending on the polarisation, it reflects 54% across c and 62% along c, a contrast of 8 points.", "The absorption of a small sphere of it in water has no strong, clear peak between 0.5 and 5 eV, but rises to 46 μm² per μm³ by 5 eV. The sphere's plasmon needs ε₁ near −3.5 and a small ε₂.", "From 4.39 eV to 5.50 eV, ε₁ is negative for one polarisation and positive for another, and that is the widest of several such stretches. But to count as hyperbolic it has to be larger in size than ε₂ in both, and no such range is 0.05 eV wide. Within that stretch it comes nearest at 5.15 eV, where ε is −1.8 + 9.1i across c and 2.6 + 13i along c."]}, "run_times": {"this_property": ["r²SCAN single point with independent-particle optics (12 atoms, 588 k-points, 80 empty bands): 18 min on 4 vCPUs (AMD EPYC)."]}}